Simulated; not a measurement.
{"formula": "Ba2ZnOsO6", "space_group": "Fm-3m", "property": "magnetic ordering temperature, exchange couplings and magnons", "method": {"name": "r²SCAN linear response, with a classical Monte Carlo", "program": "The DFT code and UppASD 6.0.2"}, "notes": ["These values belong to the calculated collinear order, which may well not be the real one, and another order would have others.", "The spins are turned slightly, with all the electrons free to relax, and the energy is mapped on E = −Σ J e·e over pairs of unit vectors, so a positive J favours parallel spins.", "The Curie–Weiss temperature is much rougher than an ordering temperature, and can have the wrong sign where couplings compete.", "A coupling's neighbours are the number of such pairs that an atom of its first site has, on average.", "The values leave out spin–orbit coupling.", "The remaining notes are on the crystal's structure and ground state.", "Without a U, r²SCAN can turn an insulating oxide or halide with moments into a metal.", "The magnetic orders were compared without spin–orbit coupling, which is strong on Os, and can change which is lowest.", "r²SCAN can give a metal moments that are too large, or that the real one lacks, and can choose the wrong order."], "caution": "Some of these results are doubtful; see the notes after them.", "structure": {"cell": {"a": 8.092}, "sites": [["Ba", "8c", 0.25, 0.25, 0.25], ["Zn", "4a", 0, 0, 0], ["Os", "4b", 0.5, 0.5, 0.5], ["O", "24e", 0.2613, 0, 0]], "relaxed_in": "r²SCAN", "starting_structure": "a calculated one from the Open Quantum Materials Database"}, "values": {"curie_temperature_K": 143, "mean_field_temperature_K": 192, "curie_weiss_temperature_K": 192, "model_keeps_the_order": true, "magnon_bandwidth_meV": 72, "spin_wave_stiffness_meV_Å2": 199, "exchange_stiffness_pJ_per_m": 1.2, "mean_spins_with_what_they_induce_μB": {"Os": 2.0}, "chief_couplings": [{"pair": "Os–Os", "distance_Å": 5.72, "neighbours": 12, "J_meV": 4.78}, {"pair": "Os–Os", "distance_Å": 8.09, "neighbours": 6, "J_meV": -0.37}, {"pair": "Os–Os", "distance_Å": 9.91, "neighbours": 24, "J_meV": -0.25}]}, "ground_state": {"method": "r²SCAN", "program": "dft", "energy_above_hull_meV_per_atom": 0, "magnetic_order": "ferromagnetic"}, "notes_on_the_results": {"notes": ["An oxide or a halide without a gap is often a false metal, whose couplings can be far from the real crystal's.", "In this calculation it is a metal. The moment on O (0.10 μB) counts as induced, and not as a spin. Induced moments are by Hirshfeld's partitioning.", "All of one atom's couplings add up to: Os +49.5 meV. The model fades them out between 12 and 24 Å, and each sum is of the faded ones, though the chief couplings are given whole.", "In the model this order is stable against every small turn, so no spiral, canting or other order lies lower.", "The magnons are from linear spin-wave theory without anisotropy. The higher magnons would be broadened by the electrons' spin flips.", "The response is on a k-mesh of 729 points, with a smearing of 0.1 eV.", "A metal's distant couplings converge slowly. In our test on 142 metals of up to 16 atoms, by the force theorem, a k-mesh 1.5 times as fine, with the couplings faded out by 36 Å, changed the mean-field temperature by a median 1%. It changed those stiffnesses and magnon speeds that we would give as values by a median 3%, and one in ten by over 14%, and it reversed the order's stability against small turns in 9 of the metals.", "The remaining notes are on the crystal's structure and ground state.", "The Os ions lie on a symmetry axis and, by a rough count from the net moment, may have their d level partly filled. Uniform strains that split it led to no clearly lower state, but no run started from a Jahn–Teller distortion that alternates from ion to ion. So r²SCAN could have missed a gap that needs such a distortion, or an order of the orbitals or charges."]}, "run_times": {"this_property": ["r²SCAN single point (10 atoms, 5×5×5 k-mesh, spin-polarised, light settings): 9 s on 4 vCPUs (AMD EPYC).", "r²SCAN single point with exchange couplings (10 atoms, 9×9×9 k-mesh, spin-polarised): 7.6 min on 4 vCPUs (Intel Xeon).", "UppASD, classical Heisenberg Monte Carlo temperature scan with the model's ground state and spin waves (1 spin and 214 couplings per cell, supercells of some thousands of spins): 2.7 min on 2 vCPUs (AMD EPYC).", "Together these used 36 vCPU-minutes."]}}